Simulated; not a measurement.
{"formula": "WMoRh6", "space_group": "P-6m2", "property": "orbital make-up of the electronic states", "method": {"name": "r²SCAN, with Löwdin's projections of the states", "program": "our DFT code", "known_error": "In our tests on 61 crystals, our DFT code and VASP agreed within 0.05 eV on a centre and 1 point on a share nine times in ten, but another choice of orbitals often changes a share by 10 to 60% of itself, and typically moves a centre by 0.1 eV, or by 0.3 for an early metal's d and 0.7 for a metal's p."}, "notes": ["Our DFT code projects the states on free atoms' orbitals, made orthogonal by Löwdin's method, and our own script averages over energy, so counts and shares are approximate.", "A shell's centre is the mean energy of the middle 80% of its filled states, over all its element's atoms, and its marks are the means around their 10% and 90% points. Its count includes its share of the bonds, so a formally empty shell has one too.", "Energies are from the Fermi level, and states are counted down to −12 eV, or −17 for W 5d and Mo 4d. A shell may have gaps between its marks, so its centre is a mean and needn't be a level. Weight in a distant band can pull a mark far out, and the centre too.", "Densities of states are of both spins, and are converged to about 5%, except beside narrow peaks and in dips. Those at the Fermi level are averaged over about 0.1 eV, so beside a steep edge they take in its tail.", "The rest of the states lies in shells that aren't named, such as most elements' outer s, or in no orbital, as between the atoms. Most metals' empty p shells aren't projected on, so their neighbours' counts and shares take in part of that weight.", "These states are calculated without spin–orbit coupling, which would split W 5d."], "values": {"filled_shells": {"W 5d": {"electrons_per_atom": 4.7, "centre_eV": -3.56, "lower_mark_eV": -6.0, "upper_mark_eV": -1.1}, "Mo 4d": {"electrons_per_atom": 5.1, "centre_eV": -3.35, "lower_mark_eV": -5.9, "upper_mark_eV": -1.0}, "Rh 4d": {"electrons_per_atom": 8.2, "centre_eV": -3.42, "lower_mark_eV": -5.8, "upper_mark_eV": -1.1}}, "states_at_the_fermi_level_per_eV_per_atom": 0.81, "mean_states_per_eV_per_atom_in_ranges_from_the_fermi_level": {"−1.5 to 0 eV": 0.84, "−0.3 to 0 eV": 0.65, "0 to 0.3 eV": 0.85, "0 to 1.5 eV": 1.02}, "shares_at_the_fermi_level_percent": {"Rh 4d": 78, "Mo 4d": 10, "W 5d": 7, "the rest": 5}, "states_at_the_fermi_level_per_eV_per_atom_of_its_element": {"W 5d": 0.43, "Mo 4d": 0.68, "Rh 4d": 0.85}}, "structure": {"cell": {"a": 5.462, "c": 4.341}, "sites": [["W", "1a", 0, 0, 0], ["Mo", "1d", "1/3", "2/3", 0.5], ["Rh", "3j", 0.4995, 0.5005, 0], ["Rh", "3k", 0.8333, 0.1667, 0.5]], "relaxed_in": "r²SCAN", "starting_structure": "a calculated one from the Open Quantum Materials Database"}, "ground_state": {"method": "r²SCAN", "program": "our DFT code", "energy_above_hull_meV_per_atom": 0, "magnetic_order": "none"}, "notes_on_the_results": {"notes": ["Within 1.5 eV of the Fermi level the density of states, per eV and atom and averaged over about 0.1 eV, is highest (1.47) at −1.30 eV. Within 1.5 eV of the Fermi level it is lowest (0.52) at −0.45 eV."]}, "run_times": {"this_property": ["Our DFT code, r²SCAN single point with density of states (8 atoms, 8×8×8 k-mesh, 2,940-point k-mesh for the density of states): 63 s on 4 vCPUs (AMD EPYC)."]}}